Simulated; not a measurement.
{"formula": "Nb2RuB2", "space_group": "P4/mbm", "property": "electric field gradients and quadrupole couplings", "method": {"name": "r²SCAN", "program": "dft", "known_error": "In our tests on 74 crystals, 83 quadrupole couplings of various elements lay typically 10% from the measured ones, and within 25% four times in five, though small ones can be far off."}, "notes": ["The gradients are for atoms at rest. Vzz is the tensor's principal value of largest size. A coupling is the size of eQVzz/h, for the isotope's tabulated quadrupole moment Q (Stone, IAEA, INDC(NDS)-0833, 2021)."], "caution": "Some of these results are doubtful; see the notes after them.", "structure": {"cell": {"a": 5.859, "c": 3.454}, "sites": [["Nb", "4g", 0.1765, 0.6765, 0], ["Ru", "2b", 0, 0, 0.5], ["B", "4h", 0.3865, 0.8865, 0.5]], "relaxed_in": "r²SCAN", "starting_structure": "a calculated one from the Alexandria database"}, "values": {"sites": {"Nb": {"Vzz_1e21_V_per_m2": 3.09, "asymmetry": 0.65, "isotope": "93Nb", "quadrupole_coupling_size_MHz": 23.9, "highest_NQR_line_MHz": 3.84}, "Ru": {"Vzz_1e21_V_per_m2": 1.42, "asymmetry": 0.0, "isotope": "101Ru", "quadrupole_coupling_size_MHz": 15.8, "highest_NQR_line_MHz": 4.74}, "B": {"Vzz_1e21_V_per_m2": -0.18, "asymmetry": 0.49, "Vzz_axis": "along c", "isotope": "11B", "quadrupole_coupling_size_MHz": 0.175, "highest_NQR_line_MHz": 0.091}}}, "ground_state": {"method": "r²SCAN", "program": "dft", "energy_above_hull_meV_per_atom": 44, "magnetic_order": "none"}, "notes_on_the_results": {"notes": ["By Löwdin's projections, B's p orbital along the axis of Vzz holds 0.92 electrons, and the two across it 0.88 each on average. These counts move charge from anions to cations, so they compare only between sites with like neighbours, and to about 0.03 electron. In our tests an imbalance of under 0.2 electron followed the gradient poorly.", "At Nb and Ru, a coarser mesh of k-points may change the gradient by up to a quarter, or by 0.04 × 10²¹ V/m² where it is small."]}, "run_times": {"this_property": ["r²SCAN single point with electric field gradients (10 atoms, 3,136 k-points): 8 s on 16 vCPUs (AMD EPYC).", "r²SCAN single point with electric field gradients (10 atoms, 1,536 k-points): 39 s on 4 vCPUs (Intel Xeon).", "r²SCAN single point (10 atoms, 720 k-points): 49 s on 4 vCPUs (Intel Xeon).", "Together these used 8.0 vCPU-minutes."]}}